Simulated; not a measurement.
{"formula": "MgNi3C", "space_group": "Pm-3m", "property": "Bader charges", "method": {"name": "r²SCAN, with Bader's analysis of the density", "program": "our DFT code", "known_error": "In our tests on over 100 crystals, our DFT code's and VASP's mean charges of an element differed by 0.01 e in the median, and by about 0.3 e at most, in perchlorates, where our DFT code's match a calculation with all the electrons."}, "notes": ["A Bader charge is not an oxidation state: in a salt it's usually smaller, and in an alloy it also counts how the atoms share the space.", "Our own script averages the atoms' charges, and gives any maximum of the density on a bond between two like atoms of a non-metal or metalloid to those atoms.", "Electrons between the atoms, as in an electride, count as an atom's unless the density has a maximum there."], "caution": "The crystal's structure or ground state is in some doubt; see the notes after the results.", "structure": {"cell": {"a": 3.784}, "sites": [["Mg", "1a", 0, 0, 0], ["Ni", "3c", 0, 0.5, 0.5], ["C", "1b", 0.5, 0.5, 0.5]], "relaxed_in": "r²SCAN", "starting_structure": "a calculated one from the Materials Project"}, "values": {"mean_charges_e": {"Mg": 1.6, "Ni": -0.16, "C": -1.13}, "mean_basin_volumes_Å3": {"Mg": 5.3, "Ni": 13.5, "C": 8.4}}, "ground_state": {"method": "r²SCAN", "program": "our DFT code", "energy_above_hull_meV_per_atom": 53, "magnetic_order": "ferromagnetic", "kind_of_order_is_decided_in_this_method": false}, "notes_on_the_results": {"notes": ["The remaining notes are on the crystal's structure and ground state.", "The magnetic order is undecided, since the lowest states are too close to rank with confidence. DFT often gives a metal weak moments that the real one lacks, so this one's may not be real."]}, "run_times": {"this_property": ["Our DFT code, r²SCAN single point with Bader charges (5 atoms, 1,458 k-points, spin-polarised): 13 s on 4 vCPUs (AMD EPYC)."]}}